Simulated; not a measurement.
{"subject": "Segregation of Si to the coincidence interface of Rh(111) with Al-terminated α-Al2O3(0001)", "series": ["Guests at the coincidence interface of Rh(111) with Al-terminated α-Al2O3(0001), in which the guest changes", "Si at the interfaces of Rh (fcc), in which the other material or the faces that meet changes"], "method": "Plane-wave PAW r²SCAN, at a cutoff of 540 eV, with no spin–orbit coupling, zero-point energy or entropy. The periodic cell has 164 sites and one guest for every 0.75 nm² of the interface, 9.3 Å from its images. Its size is fixed, and its second interface, whose atoms are held, is 15.2 Å away across the Rh. The learned potential PET-MAD proposed forms at the interface from 46 starts. r²SCAN relaxed 6 of those forms, mostly the likeliest to be lowest. The perfect crystal, in a cell of 108 sites, was searched likewise. The starts had the guest both on sites and in holes, and an atom that it replaces goes to the perfect crystal. A guest beside a vacancy wasn't tried, and a large one may lie lower there. Nor was it tried on the sites of the Al2O3 or inside that, where it may lie lower. Relaxations ran to 0.015 eV/Å, looser than the program's default, on 6 k-points with a Gaussian smearing of 0.25 eV. Each energy is a single point on 33 k-points, at a smearing of 0.15 eV, with a search for lower electronic states, extrapolated to no smearing. In those the program solves a few k-points and interpolates to the rest, which isn't its default, and the search's trials take a coarser mesh. The other cells' meshes are about as dense. The other methods are such single points on r²SCAN's lowest structures, scaled to their own volume of Rh: PBEsol (510 eV, lengths × 0.9943) and RPBE (510 eV, lengths × 1.0142). Neighbours are an element's atoms up to 1.25 times as far as its nearest. A Bader charge is left out where the program warned that the basins are ill-defined. A segregation energy is a form's energy less that of the guest's lowest form in the perfect crystal, so a negative one means that the interface binds it. Whether the guest would dissolve or precipitate isn't tested.", "known_errors": "In our tests on 6 cases at interfaces, twice the area moved the lowest segregation energy by 0.04 eV on average (8% of the mean size, and at most 0.11 eV), and the change in the work of separation by 0.07 eV on average (8% of the mean size, and at most 0.18 eV). Harder searches on other potentials found a form over 0.05 eV lower, in the bulk or at the interface, in none of 20 random cases, and on the faces in 4 of 20. None of those tests had a compound wire or SiO2. ", "lab_check": "Too few measurements could be compared to pass or fail our segregation energies at interfaces. Against the only one, a loosely measured enthalpy at Al's interface with Al₂O₃, r²SCAN bound the guest too weakly, by 57% of the measured size.", "clean_interface": {"method": "r²SCAN", "surface_cells_of_wire_and_partner": [3, 1], "angle_between_their_shortest_lattice_vectors_deg": 30.0, "wire_strain_percent": 0, "partner_principal_strains_percent": [-2.2, -2.2], "wire_thickness_A": 15.2, "partner_thickness_A": 9.7, "wire_atoms_in_a_full_layer": 12, "wire_atoms_added_at_the_interface": 0, "wires_outer_layers": [{"atoms": 12, "spacing_from_the_partners_first_layer_A": 1.94}], "pairs_across_the_interface": {"Rh-Al": {"shortest_A": 2.54, "within_3.16_A": {"pairs_per_nm2": 16.0, "mean_A": 2.54}}, "Rh-O": {"shortest_A": 2.33, "within_2.5_A": {"pairs_per_nm2": 16.0, "mean_A": 2.33}}}, "work_of_separation_J_m2": 1.43, "work_of_parting_one_layer_within_the_wire_J_m2": 4.7, "found_by": "learned potentials' searches over translations and the number of the wire's atoms, with the lowest forms relaxed in r²SCAN. The orientation and termination were chosen, and the interface was kept sharp.", "works_between_the_materials": "They're of this form in a slab with the oxide's far face bare, since a second interface raises them."}, "doubts": ["Some of these results are doubtful; see the notes after them."], "in_the_perfect_crystal": [{"form": "in place of Rh", "r²SCAN": {"site_without_the_guest": {"neighbours": "12 Rh at a mean 2.69 Å", "Voronoi_volume_A3": 13.7}, "guest_to_neighbours_A": {"Rh": [2.66, 2.66, 2.66, 2.66, 2.66, 2.66, 2.66, 2.66, 2.66, 2.66, 2.66, 2.66]}, "guest_Voronoi_volume_A3": 13.3, "largest_move_of_the_host_A": 0.03, "guest_Bader_charge_e": 0.66}}], "at_the_interface": [{"form": "in place of Rh, 3.1 Å from the plane", "such_places_per_nm2": 5.33, "r²SCAN": {"site_without_the_guest": {"neighbours": "12 Rh at a mean 2.68 Å", "Voronoi_volume_A3": 13.5}, "guest_to_neighbours_A": {"Rh": [2.58, 2.58, 2.58, 2.66, 2.66, 2.66, 2.66, 2.66, 2.66, 2.68, 2.68, 2.68]}, "guest_Voronoi_volume_A3": 13.1, "largest_move_of_the_host_A": 0.05, "guest_Bader_charge_e": 0.75, "segregation_energy_eV": -0.43}}, {"form": "in place of Rh, 3.2 Å from the plane", "such_places_per_nm2": 5.33, "r²SCAN": {"site_without_the_guest": {"neighbours": "12 Rh at a mean 2.68 Å", "Voronoi_volume_A3": 13.5}, "guest_to_neighbours_A": {"Rh": [2.59, 2.59, 2.59, 2.65, 2.66, 2.66, 2.66, 2.66, 2.66, 2.67, 2.67, 2.67]}, "guest_Voronoi_volume_A3": 13.1, "largest_move_of_the_host_A": 0.04, "guest_Bader_charge_e": 0.75, "segregation_energy_eV": -0.41}}, {"form": "in place of Rh, 3.1 Å from the plane (the roomiest site)", "such_places_per_nm2": 5.33, "r²SCAN": {"site_without_the_guest": {"neighbours": "12 Rh at a mean 2.70 Å", "Voronoi_volume_A3": 13.8}, "guest_to_neighbours_A": {"Rh": [2.57, 2.57, 2.57, 2.66, 2.66, 2.66, 2.66, 2.66, 2.66, 2.79, 2.79, 2.79]}, "guest_Voronoi_volume_A3": 13.4, "largest_move_of_the_host_A": 0.04, "guest_Bader_charge_e": 0.72, "segregation_energy_eV": -0.21}}, {"form": "interstitial, 0.5 Å from the plane, towards the Al2O3", "such_places_per_nm2": 5.33, "r²SCAN": {"nearest_site_of_the_clean_cell_A": 1.69, "guest_to_neighbours_A": {"O": [1.74, 1.74, 1.74], "Rh": [2.34, 2.34, 2.35]}, "guest_Voronoi_volume_A3": 8.7, "largest_move_of_the_host_A": 0.5, "guest_Bader_charge_e": 2.41, "segregation_energy_eV": -0.15}}, {"form": "in place of Rh, 1.0 Å from the plane (the tightest site)", "such_places_per_nm2": 15.99, "r²SCAN": {"site_without_the_guest": {"neighbours": "1 O at a mean 2.33 Å, 1 Al at a mean 2.54 Å and 9 Rh at a mean 2.69 Å", "Voronoi_volume_A3": 13.5}, "guest_off_that_site_A": 0.32, "guest_to_neighbours_A": {"Rh": [2.43, 2.44, 2.48, 2.56, 2.57, 2.59, 2.59, 2.81, 2.82], "O": [2.75], "Al": [2.78]}, "guest_Voronoi_volume_A3": 13.1, "largest_move_of_the_host_A": 0.1, "guest_Bader_charge_e": 0.71, "segregation_energy_eV": -0.15}}, {"form": "interstitial, 0.4 Å from the plane, towards the Al2O3", "such_places_per_nm2": 5.33, "r²SCAN": {"nearest_site_of_the_clean_cell_A": 1.8, "guest_to_neighbours_A": {"O": [1.78, 1.78, 1.78], "Rh": [2.3, 2.3, 2.3], "Al": [2.36, 2.75, 2.75, 2.75]}, "guest_Voronoi_volume_A3": 8.8, "largest_move_of_the_host_A": 0.42, "segregation_energy_eV": 1.21}}], "lowest_form": {"segregation_energy_eV": {"r²SCAN": -0.43, "PBEsol": -0.41}, "agreement": "The methods agree on the sign. In r²SCAN and PBEsol the interface binds the guest. They span 0.02 eV, or 5% of the largest."}, "cohesion": {"method": "The cell is parted between its two materials by 13 Å of vacuum, with a dipole correction, and relaxed. The change in the work of separation is the guest's energy on the faces less that in its lowest form at the interface (Rice and Wang's measure), so a positive one strengthens it and a negative one embrittles it. This is ideal brittle parting, with no plasticity, and it matters only as far as the guest gathers there. r²SCAN relaxed 5 of the potential's forms on the faces. The two materials stay joined at the cell's second interface.", "lab_check": "This sort missed its lab check, of the sign of a guest's effect on adhesion. With the guest in the lowest form that counted on either face, r²SCAN (in some cases r²SCAN+rVV10) had the right sign in 12 of 13 cases where it lowers a measured adhesion, and in 6 of 11 where it raises one (3 of 11 before we found values on oxides' faces unsound, and stopped counting them). With the guest kept on the wire's face those were 9 of 13 and 9 of 11. Most of the measurements are loose, and a bare face can be far more reactive than a real one.", "doubts": ["Some of these results are doubtful; see the notes after them."], "with_the_guest_on_the_face_of_the_wire": {"form": "in place of Rh, in the outermost plane of the face of Rh", "r²SCAN": {"site_without_the_guest": {"neighbours": "9 Rh at a mean 2.68 Å"}, "guest_to_neighbours_A": {"Rh": [2.53, 2.53, 2.53, 2.65, 2.65, 2.65, 2.65, 2.65, 2.65]}, "largest_move_of_the_host_A": 0.05, "guest_Bader_charge_e": 0.54, "change_in_work_function_eV": -0.04, "segregation_energy_eV": -0.57}, "change_in_work_of_separation_eV_per_guest": {"r²SCAN": -0.14, "PBEsol": -0.17}, "at_this_coverage": {"r²SCAN": {"J_m2": -0.03, "percent_of_the_clean_work": -2.1}}, "agreement": "The methods agree on the sign. In r²SCAN and PBEsol it lowers the work of this parting, which may not be the easiest. They span 0.03 eV, or 18% of the largest."}, "with_the_guest_on_the_face_of_the_other_material": "No value is given. In this cell a guest there can trade electrons with the wire, through the second interface, which it couldn't once they were parted. ", "notes_on_the_results": {"doubts": ["In r²SCAN, on the faces, the cell without the guest is magnetic, which may be an artefact."]}}, "structure": {"about": "The lowest form at the interface, relaxed in r²SCAN, in Å, from the guest outwards. The interface is normal to z.", "cell": [[8.062, 4.655, 0.0], [-8.062, 4.655, 0.0], [0.0, 0.0, 24.9]], "atoms": "Si 0.00 0.00 0.00; Rh -0.06 1.51 2.09; Rh 1.34 -0.70 2.09; Rh -1.28 -0.81 2.09; Rh 2.65 0.00 -0.07; Rh -1.33 -2.30 -0.06; Rh -1.33 2.30 -0.07; Rh -2.66 0.00 -0.03; Rh 1.33 2.30 -0.03; Rh 1.33 -2.30 -0.03; Rh -1.33 0.77 -2.20; Rh 0.00 -1.53 -2.20; Rh 1.33 0.77 -2.20; Rh 2.76 1.50 2.13; Rh -2.68 1.64 2.14; Rh -0.08 -3.14 2.13; Rh -2.69 -1.55 -2.23; Rh 0.00 3.11 -2.23; Rh 2.69 -1.55 -2.23; Rh 3.96 -0.82 2.13; Rh -1.27 3.84 2.13; Rh -2.69 -3.02 2.13; Rh 0.00 -4.65 -0.05; Rh 4.03 2.33 -0.05; Rh -4.03 2.33 -0.05; Rh -4.03 0.78 -2.22; Rh 1.34 -3.88 -2.22; Rh 2.69 3.10 -2.22; Rh 4.03 0.78 -2.22; Rh -1.34 -0.77 -4.42; Rh 1.34 -0.77 -4.42; Rh 0.00 1.55 -4.42; Rh -4.11 -0.82 2.13; O -1.25 -0.86 4.46; O -0.12 1.52 4.46; O 1.37 -0.66 4.46; Al 1.34 2.33 4.06; Al -2.68 -0.01 4.07; Al 1.35 -2.32 4.06; Rh 5.37 0.00 -0.03; Rh -5.37 0.00 -0.06; Rh 2.69 1.55 -4.43; Rh -2.69 1.55 -4.43; Rh 0.00 -3.10 -4.43; Al 0.00 0.00 5.44; O -2.65 1.67 4.46; O -0.11 -3.13 4.46; O 2.77 1.47 4.46; Rh -5.29 1.50 2.13; O -1.26 3.79 4.46; O -2.65 -2.99 4.46; O 3.91 -0.81 4.46; Rh 5.37 -1.55 -2.22; Rh -1.35 3.87 -4.42; Rh 4.03 -0.77 -4.43; Rh -2.68 -3.10 -4.43; Rh 2.68 -3.10 -4.43; Rh 1.35 3.87 -4.43; Rh -4.03 -0.77 -4.43; O -4.15 -0.80 4.46; Al -1.34 2.33 5.70; Al -1.34 -2.32 5.70; Al 2.69 0.00 5.70; Rh 0.00 0.00 -6.61; Al 5.38 0.00 4.07; O -1.26 0.72 6.63; O 0.01 -1.45 6.63; O 1.26 0.73 6.63; O -5.29 1.47 4.46; Rh -6.72 -0.68 2.13; Rh 6.72 0.77 -2.22; Al -4.03 2.33 5.44; Al 0.00 -4.65 5.44; Al 4.03 2.33 5.44; Rh -2.69 0.00 -6.64; Rh 1.34 2.33 -6.64; Rh 1.34 -2.33 -6.64; Rh -1.34 -2.33 -6.64; Rh 2.69 0.00 -6.64; Rh -1.34 2.33 -6.64; O -2.77 -1.60 6.63; O 0.01 3.20 6.63; O 2.77 -1.61 6.63; O -4.02 0.87 6.63; O 1.26 -3.92 6.63; O 2.77 3.05 6.63; O 4.04 0.87 6.62; Al -5.37 0.00 5.70; Al -2.69 0.00 7.56; Al 1.34 -2.33 7.56; Al 1.34 2.33 7.56; Al 0.00 0.00 8.05; O -6.68 -0.66 4.46; Rh -4.03 2.32 -6.61; Rh 0.00 -4.65 -6.61; Rh 4.03 2.32 -6.61; Rh 5.37 0.00 -6.64; Rh -5.37 0.00 -6.64; O 5.29 -1.60 6.62; Rh 0.00 -1.54 -8.80; Rh -1.33 0.77 -8.80; Rh 1.33 0.77 -8.81; O -1.45 -0.74 8.84; O 1.36 -0.88 8.84; O 0.08 1.62 8.84; Al 5.38 0.00 7.56; Al -4.03 -2.33 8.04; Al 4.03 -2.33 8.04; Rh 0.00 3.12 -8.80; Rh 2.70 -1.56 -8.80; Rh -2.70 -1.56 -8.80; O -2.67 1.45 8.84; O 0.08 -3.03 8.84; O 2.59 1.59 8.84; O 6.80 0.72 6.62; O -3.95 -0.71 8.84; O 2.59 -3.07 8.84; O 1.36 3.77 8.84; Rh 2.70 3.09 -8.81; Rh -4.03 0.79 -8.81; Rh 1.33 -3.88 -8.81; Rh 4.03 0.79 -8.81; O 4.12 -0.70 8.84; Al -1.34 -2.33 9.89; Al -1.34 2.33 9.89; Al 2.69 0.00 9.89; Rh 5.36 -1.56 -8.81; O 5.40 1.44 8.84; Al -2.69 0.00 10.14; Al 1.34 -2.33 10.14; Al 1.35 2.33 10.14; O 6.62 -0.74 8.84; Rh -1.35 -0.78 -10.97; Rh 1.36 -0.78 -10.97; Rh 0.00 1.56 -10.97; Rh 6.73 0.77 -8.81; O -1.38 0.84 11.01; O -0.04 -1.62 11.01; O 1.42 0.78 11.01; Al -5.37 0.00 9.89; Al -8.06 0.00 8.04; Rh 0.00 -3.09 -10.97; Rh -2.68 1.55 -10.97; Rh 2.68 1.54 -10.97; O -2.61 -1.55 11.01; O 2.65 -1.48 11.01; O -0.04 3.04 11.01; Al 5.38 0.00 10.14; Al 0.00 0.00 11.61; Rh -2.68 -3.11 -10.97; Rh -1.35 3.87 -10.97; Rh 4.03 -0.76 -10.97; Rh -4.03 -0.76 -10.97; O -2.61 3.10 11.01; O -1.38 -3.81 11.01; O 3.99 0.71 11.01; O -4.07 0.71 11.01; Rh -5.38 1.54 -10.97; O -5.41 -1.48 11.01; Al -4.03 -2.33 11.61; Al 4.03 -2.33 11.61; Rh -6.71 -0.78 -10.97; O -6.64 0.78 11.01; Al -8.06 0.00 11.61"}, "notes_on_the_results": {"doubts": ["In r²SCAN, at the interface, the cell without the guest is magnetic, which may be an artefact.", "In RPBE, at the interface, there's no value. Another form or spin state lies over 0.05 eV below r²SCAN's lowest there, in that method."]}, "run_times": ["relaxations with the learned potential PET-MAD, which propose the guest's sites, 3 runs (108 to 164 atoms): 167 to 626 s each on 16 vCPUs (AMD EPYC).", "r²SCAN relaxation, 12 runs (108 to 165 atoms): 141 to 1,177 s each on 8 vCPUs (AMD EPYC, Intel Xeon).", "r²SCAN single point, with a search for lower electronic states, in the DFT code, 3 runs (108 to 164 atoms): 40 to 174 s each on one H100.", "r²SCAN single point, with a search for lower electronic states, in the DFT code (108 atoms): 487 s on 16 vCPUs (Intel Xeon).", "PBEsol stresses of the perfect crystal, for its lattice, in the DFT code (1 atoms): 6 s on 16 vCPUs (AMD EPYC).", "PBEsol single point, with a search for lower electronic states, in the DFT code (108 atoms): 182 s on 16 vCPUs (AMD EPYC).", "PBEsol single point, with a search for lower electronic states, in the DFT code, 6 runs (108 to 165 atoms): 31 to 51 s each on one H200.", "RPBE stresses of the perfect crystal, for its lattice, in the DFT code (1 atoms): 5 s on 16 vCPUs (AMD EPYC).", "RPBE single point, with a search for lower electronic states, in the DFT code (108 atoms): 269 s on 16 vCPUs (AMD EPYC).", "RPBE single point, with a search for lower electronic states, in the DFT code, 3 runs (108 to 164 atoms): 22 to 61 s each on one H100.", "r²SCAN single point, with a search for lower electronic states, in the DFT code, 9 runs (164 to 165 atoms): 81 to 264 s each on one H200.", "RPBE single point, with a search for lower electronic states, in the DFT code, 4 runs (164 to 165 atoms): 43 to 61 s each on one H200.", "r²SCAN relaxation, 7 runs (164 to 165 atoms): 16 to 47 s each on one H200.", "r²SCAN relaxation (164 atoms): 536 s on 16 vCPUs (AMD EPYC).", "PBEsol single point, with a search for lower electronic states, in the DFT code (164 atoms): 54 s on one H100."]}